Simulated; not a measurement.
{"formula": "MnCr3(PO4)4", "space_group": "Pm", "property": "refractive index and optical absorption", "method": {"name": "r²SCAN+U by independent particles, moved to HSE06's gap, without excitons, local fields, phonons or spin–orbit coupling", "program": "dft", "known_error": "We have no test on magnets, and in our tests on 54 other crystals with direct gaps over 1.2 eV, it missed the refractive index measured below the gap by 3% on average."}, "notes": ["The onsets share the error of HSE06's gap. In our tests on 44 magnetic insulators of 3d metals, HSE06 missed the measured gap, mostly an edge of absorption, by 0.7 eV on average, and was usually too wide.", "Coordinates of k are in the reciprocal axes of the conventional cell.", "The remaining notes are on the crystal's structure and ground state.", "In our tests on oxides, the gap in r²SCAN with a U missed measured ones by 0.5 eV on average, and was about as often too wide as too narrow.", "r²SCAN+U can choose the wrong magnetic order, or give one to a crystal that really has none."], "caution": "Some of these results are doubtful; see the notes after them.", "values": {"refractive_index_at_long_wavelengths": 1.85, "electronic_permittivity": 3.44, "refractive_index_at_589_nm": 1.9, "refractive_index_at_589_nm_by_polarisation": {"at 32° from a": 1.86, "along b": 1.87, "at 33° from c": 1.97}, "birefringence_at_long_wavelengths": 0.094, "birefringence_at_589_nm": 0.108, "abbe_number": 20, "onset_of_direct_absorption_at_1_per_μm_eV": 2.93, "onset_above_band_gap_eV": 0.04, "onset_of_direct_absorption_at_10_per_μm_eV": 5.22, "direct_absorption_at_589_nm_per_μm": 0, "efficiency_of_an_ideal_solar_cell_0.5_μm_thick_by_direct_absorption_percent": 4.8}, "structure": {"cell": {"a": 4.717, "b": 5.695, "c": 9.705, "beta": 90.87}, "sites": [["Mn", "1a", 0.0296, 0, 0.001], ["Cr", "1a", 0.4015, 0, 0.507], ["Cr", "1b", 0.5106, 0.5, 0.0499], ["Cr", "1b", 0.9031, 0.5, 0.5462], ["P", "1a", 0.5692, 0, 0.1873], ["P", "1a", 0.8477, 0, 0.688], ["P", "1b", 0.0714, 0.5, 0.8657], ["P", "1b", 0.3364, 0.5, 0.3647], ["O", "1a", 0.1628, 0, 0.6656], ["O", "1a", 0.2474, 0, 0.1614], ["O", "1a", 0.6226, 0, 0.3414], ["O", "1a", 0.7897, 0, 0.8416], ["O", "1b", 0.1325, 0.5, 0.7135], ["O", "1b", 0.2687, 0.5, 0.2126], ["O", "1b", 0.6528, 0.5, 0.3894], ["O", "1b", 0.7576, 0.5, 0.8917], ["O", "2c", 0.2305, 0.2935, 0.9417], ["O", "2c", 0.1855, 0.2912, 0.4426], ["O", "2c", 0.7136, 0.212, 0.1153], ["O", "2c", 0.6912, 0.2087, 0.612]], "relaxed_in": "r²SCAN+U (U = 1.7 eV on Mn and 1 eV on Cr)", "starting_structure": "a calculated one from the Materials Project"}, "ground_state": {"method": "r²SCAN+U", "program": "dft", "energy_above_hull_meV_per_atom": 28, "magnetic_order": "ferrimagnetic", "kind_of_order_is_decided_in_this_method": false}, "notes_on_the_results": {"notes": ["Every transition is moved up by 1.50 eV, which makes the least direct gap 2.93 eV, as in HSE06. The band gap in HSE06 is 2.89 eV, and without a phonon or the flip of a spin nothing is absorbed between the two.", "The transition across r²SCAN+U's least direct gap, at the zone-boundary point k = (0.5, 0, 0), is weak: its Kane energy 2|p|²/m is 0.18 eV, as a mean over polarisations. No transition at that point up to 3.0 eV higher has a mean Kane energy of 1 eV.", "Some polarisation reaches 1 per μm at 2.93 eV, and each has done so by 4.02 eV. But they don't all reach it at once until 4.26 eV.", "Up to 10 eV, the mean ε₂, smoothed by 0.1 eV, has peaks of 0.61 at 3.6 eV, 0.72 at 4.6 eV and 3.2 at 8.1 eV.", "Sunlight (AM1.5G) offers 2.5 mA/cm² above the band gap of 2.89 eV, of which a film 500 nm thick on a mirror, with no reflection at its front, absorbs 2.0. With only the radiative loss of a perfect absorber with that gap, a film's efficiency would be 4.8%. That is as uncertain as the absorption near the edge.", "The shift exceeds the gap that it corrects, so the strength of the absorption near the edge is uncertain. Where that absorption is strong, the index is uncertain too, even at long wavelengths. In a magnet one shift for all transitions is crude, and those within an ion's own shell, which colour many such crystals, are missing.", "The remaining notes are on the crystal's structure and ground state.", "The magnetic order is undecided, since the lowest states are too close to rank with confidence."]}, "run_times": {"this_property": ["HSE06 single point with band energies (24 atoms, 30 k-points, bands at 7 k-points, spin-polarised): 61 s on 16 vCPUs (AMD EPYC).", "r²SCAN+U single point with independent-particle optics (24 atoms, 168 k-points, 84-point k-mesh for the optics, 169 bands, k·p interpolation between the k-points, spin-polarised): 98 s on 16 vCPUs (AMD EPYC).", "r²SCAN+U single point with independent-particle optics (24 atoms, 168 k-points, 1 k-point for the optics, 50 empty bands, spin-polarised): 1.8 min on 16 vCPUs (AMD EPYC).", "Together these used 71 vCPU-minutes."]}}